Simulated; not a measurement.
{"formula": "SnBSe3", "space_group": "P1", "property": "orbital make-up of the electronic states", "method": {"name": "r²SCAN+rVV10, with Löwdin's projections of the states", "program": "our DFT code", "known_error": "In our tests on 61 crystals, our DFT code and VASP agreed within 0.05 eV on a centre and 1 point on a share nine times in ten, but another choice of orbitals often changes a share by 10 to 60% of itself, and typically moves a centre by 0.1 eV, or by 0.3 for an early metal's d and 0.7 for a metal's p."}, "notes": ["Our DFT code projects the states on free atoms' orbitals, made orthogonal by Löwdin's method, and our own script averages over energy, so counts and shares are approximate.", "A shell's centre is the mean energy of the middle 80% of its filled states, over all its element's atoms, and its marks are the means around their 10% and 90% points. Its count includes its share of the bonds, so a formally empty shell has one too.", "Energies are from the valence-band top, and states are counted down to −17 eV. A shell may have gaps between its marks, so its centre is a mean and needn't be a level. Weight in a distant band can pull a mark far out, and the centre too.", "The shares of the highest filled and the lowest empty state are means over any states that are degenerate with them. Those within 0.3 eV can differ, since a flatter band nearby can outweigh that state.", "The rest of the states lies in shells that aren't named, such as most elements' outer s, or in no orbital, as between the atoms.", "These states are calculated without spin–orbit coupling, which would split Se 4p and Sn 5p."], "caution": "The crystal's structure or ground state is in some doubt; see the notes after the results.", "values": {"filled_shells": {"Sn 5s": {"electrons_per_atom": 1.8, "centre_eV": -5.79, "lower_mark_eV": -8.7, "upper_mark_eV": -1.2}, "Sn 5p": {"electrons_per_atom": 1.8, "centre_eV": null, "lower_mark_eV": null, "upper_mark_eV": -0.8}, "B 2p": {"electrons_per_atom": 2.3, "centre_eV": null, "lower_mark_eV": null, "upper_mark_eV": -2.3}, "Se 4p": {"electrons_per_atom": 4.2, "centre_eV": -3.22, "lower_mark_eV": -6.9, "upper_mark_eV": -0.9}}, "shares_within_0.3_eV_of_the_valence_band_top_percent": {"Se 4p": 70, "Sn 5p": 16, "Sn 5s": 9, "B 2p": 1, "the rest": 4}, "shares_within_0.3_eV_of_the_conduction_band_bottom_percent": {"Se 4p": 63, "Sn 5p": 16, "Sn 5s": 8, "B 2p": 3, "the rest": 11}, "shares_of_the_highest_filled_state_percent": {"Se 4p": 70, "Sn 5p": 15, "Sn 5s": 10, "B 2p": 2, "the rest": 4}, "shares_of_the_lowest_empty_state_percent": {"Se 4p": 60, "Sn 5p": 17, "Sn 5s": 9, "B 2p": 3, "the rest": 11}}, "structure": {"cell": {"a": 6.45, "b": 6.725, "c": 6.816, "alpha": 97.11, "beta": 115.79, "gamma": 105.38}, "sites": [["Sn", "1a", 0, 0, 0], ["Sn", "1a", 0.4693, 0.5742, 0.3275], ["B", "1a", 0.3356, 0.3229, 0.8059], ["B", "1a", 0.8563, 0.3913, 0.7719], ["Se", "1a", 0.0042, 0.6631, 0.6865], ["Se", "1a", 0.4182, 0.654, 0.8976], ["Se", "1a", 0.4679, 0.2164, 0.0933], ["Se", "1a", 0.4722, 0.2446, 0.5972], ["Se", "1a", 0.9563, 0.1648, 0.6336], ["Se", "1a", 0.9803, 0.4548, 0.1128]], "relaxed_in": "r²SCAN+rVV10", "starting_structure": "a calculated one from the Alexandria database"}, "ground_state": {"method": "r²SCAN+rVV10", "program": "our DFT code", "energy_above_hull_meV_per_atom": 121, "magnetic_order": "none"}, "notes_on_the_results": {"notes": ["Part of Sn 5p lies far down, among the s bands, which pull its lower mark down to −11.6 eV, and can pull its centre too, which comes out at −3.35 eV, so neither is given as a value.", "Part of B 2p lies far down, among the s bands, which pull its lower mark down to −13.8 eV, and can pull its centre too, which comes out at −6.20 eV, so neither is given as a value.", "The remaining notes are on the crystal's structure and ground state.", "At its size, the gap in r²SCAN+rVV10 is typically 20 to 40% too narrow, by our tests, and can be under half the real one."]}, "run_times": {"this_property": ["Our DFT code, r²SCAN+rVV10 single point with density of states (10 atoms, 150 k-points, 900-point k-mesh for the density of states): 99 s on 16 vCPUs (AMD EPYC)."]}}